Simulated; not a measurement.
{"title": "Diffusion of Be through Al, by vacancies", "series": ["Be in elemental metals, on the host's site", "Guests in Al, on the host's site"], "method": "Plane-wave PAW DFT in our DFT code, in a neutral periodic cell of the ideal crystal, of fixed size, at 0 K, with no zero-point energy or spin–orbit coupling. The learned potential PET-MAD-S 1.6 proposed starting structures, and gives none of the values. r²SCAN relaxed them with quicker settings: a 2×2×2 k-mesh, a smearing of 0.2 eV, coarser grids, larger cores for a host's late metals, and plane waves that fade out around 390 eV. r²SCAN's energies are single points at those structures, on a 9×9×9 mesh (interpolated from a coarser one) with that cutoff at 390 eV and a search for lower electronic and magnetic states, and are extrapolated from a smearing of 0.1 eV to none. PBEsol, RPBE and optB86b-vdW gave single points on the coarse mesh, with spin only where r²SCAN has moments and with those structures stretched to each one's own lattice, and take r²SCAN's correction for the mesh.", "search": "The potential found 3 forms and tried 23 paths between them. r²SCAN then made 4 relaxations, screened the saddles that could matter by single points, and made 4 climbing-image elastic bands, from bent starts. No saddle's vibrations were calculated. The search allows one vacancy, within 5.1 Å of the guest, and at most one host atom on a wrong site, so it leaves out clusters of vacancies. This is diffusion through the perfect lattice, while in a real film grain boundaries are often much faster.", "definitions": "The migration barrier is the highest saddle of the lowest path found on which the guest can travel without end, over the defect's lowest form. The pair has to travel as a whole, so the vacancy must also get round the guest, or leave it and come back. A binding energy is positive where the two attract. The activation energies are the highest saddle over the lone guest on its site, with and without the cost of making the vacancy, and hold at low temperature while few guests are paired. But where a vacancy costs less than the binding energy, most guests on these sites are paired in equilibrium, so the one with equilibrium vacancies counts from the pair, and equals the migration barrier. Clusters aren't allowed for. A guest that prefers another sort of site has to pay that difference too. A removed host atom joins the host. A relaxation volume is by how much the defect would swell a free crystal, and directions are on the conventional cell's three axes.", "known_errors": "Against measurements, the main method's activation energies were 7% off on average (0.23 eV, and at worst 32% too low, for Pt in Pt) for self-diffusion in 9 metals, and 6% off on average (0.22 eV, and at worst 17% too high, for Al in Zr) for 14 solutes in Ni, W, Ti and Zr. Differences between guests in one host were off by 0.28 eV, which is 74% of their mean size, and 10 of the 11 over 0.3 eV had the right sign. That misses our mark for the differences. The barrier wasn't checked apart from the other terms. In tests, a final mesh 1.6 times as dense moved 9 barriers by 0.01 eV on average (0.4% of their size, and 0.03 eV at most), and 21 vacancies' formation energies by 0.03 eV on average (1.4% of their size, and 0.13 eV at most). Cells of twice the size moved 14 barriers by 0.09 eV on average (3.0% of their size, and 0.39 eV at most), and 12 vacancies' formation energies by 0.07 eV on average (2.3% of their size, and 0.29 eV at most). VASP in our DFT code's place moved 7 barriers by 0.01 eV on average (0.3% of their size, and 0.02 eV at most), and 4 vacancies' formation energies by 0.01 eV on average (0.3% of their size, and 0.02 eV at most). The search can miss a lower path or form. Of 53 routes that a test searched again, twice as hard and with other potentials, 4 ended with a saddle or a resting form over 0.1 eV lower, and 2 with one that much higher, by up to 23% of the barrier. Binding energies are less sure in proportion. The denser mesh moved 7 of them by 0.03 eV on average (9% of their size, and 0.06 eV at most), and the larger cells moved 10 by 0.04 eV (10%, and 0.14 eV at most).", "host": {"name": "Al", "structure": "face-centred cubic", "space_group": "Fm-3m (225)", "r²SCAN lattice constants, Å": [3.995, 3.995, 3.995], "r²SCAN bulk modulus, GPa": 91, "supercell": "108 sites, at least 11.98 Å from their images"}, "values": {"migration barrier, eV": {"r²SCAN": 0.59, "PBEsol": 0.52, "RPBE": 0.47, "optB86b-vdW": 0.43}, "vacancy's formation energy, eV": {"r²SCAN": 0.73, "PBEsol": 0.69, "RPBE": 0.55, "optB86b-vdW": 0.52}, "activation energy with equilibrium vacancies, eV": {"r²SCAN": 1.33, "PBEsol": 1.23, "RPBE": 1.04, "optB86b-vdW": 0.99}, "binding energy of the lowest pair, eV": {"r²SCAN": -0.01, "PBEsol": -0.02, "RPBE": -0.03, "optB86b-vdW": -0.03}, "activation energy at a fixed concentration of vacancies, eV": {"r²SCAN": 0.59, "PBEsol": 0.54, "RPBE": 0.5, "optB86b-vdW": 0.46}, "r²SCAN binding energy of a pair 4.89 Å apart, eV": -0.01, "the path's highest hop that moves the guest": {"in which": "the guest moves 3.06 Å", "its top over the lowest pair, eV": {"r²SCAN": 0.59, "PBEsol": 0.52, "RPBE": 0.47, "optB86b-vdW": 0.43}}, "directions": "That barrier is for travel in all three dimensions.", "agreement": "r²SCAN, PBEsol, RPBE and optB86b-vdW put the migration barrier from 0.43 to 0.59 eV, a spread of 27% of r²SCAN's value."}, "rates": {"about": "Each is log₁₀ of a rate in s⁻¹, as ν exp(−E/kT) with that functional's energy. ν is 5.8 THz, the frequency in a sine-shaped well of the limiting hop's r²SCAN height, length and mass. That leaves out the entropy and the number of equivalent hops, which can add two or more decades, and an error of 0.1 eV is 0.75 decades at 400 °C.", "one pair's passages over the highest saddle": {"100 °C": {"r²SCAN": 4.9, "PBEsol": 5.8, "RPBE": 6.4, "optB86b-vdW": 6.9}, "400 °C": {"r²SCAN": 8.4, "PBEsol": 8.9, "RPBE": 9.2, "optB86b-vdW": 9.5}, "800 °C": {"r²SCAN": 10.0, "PBEsol": 10.3, "RPBE": 10.5, "optB86b-vdW": 10.7}}, "one guest atom's, with equilibrium vacancies": {"100 °C": {"r²SCAN": -5.1, "PBEsol": -3.9, "RPBE": -1.3, "optB86b-vdW": -0.5}, "400 °C": {"r²SCAN": 2.8, "PBEsol": 3.5, "RPBE": 4.9, "optB86b-vdW": 5.4}, "800 °C": {"r²SCAN": 6.5, "PBEsol": 7.0, "RPBE": 7.9, "optB86b-vdW": 8.1}}}, "the lowest form, in r²SCAN": {"form": "The guest is on a site of Al, 0.03 Å from its centre. Empty site: Al (4.9 Å from the guest).", "guest's nearest atoms' distances, Å": {"Al": [2.75, 2.75, 2.76, 2.76, 2.76, 2.77, 2.77, 2.78, 2.79, 2.79, 2.81, 2.81]}, "guest's moment, μB": 0.0, "relaxation volume, Å³": -10.5, "atoms around the guest (x y z from it, Å)": "Al -1.96 0.00 -1.93; Al 0.00 -1.96 -1.93; Al 1.97 0.01 -1.93; Al 0.01 1.97 -1.93; Al -1.95 1.96 0.04; Al 1.96 -1.95 0.04; Al -1.96 -1.96 0.03; Al 1.97 1.97 0.03; Al -1.96 0.00 1.99; Al 0.01 -1.96 1.99; Al 0.02 1.97 2.01; Al 1.97 0.02 2.01"}, "the highest saddle, in r²SCAN": {"on a hop in which": "the guest moves 3.06 Å", "guest's nearest atoms' distances, Å": {"Al": [2.43, 2.43, 2.46, 2.46, 3.0, 3.0, 3.11, 3.11]}, "guest's moment, μB": 0.0, "relaxation volume, Å³": -6.6, "atoms around the guest (x y z from it, Å)": "Al 0.94 2.03 -0.94; Al 0.94 -2.03 -0.94; Al -1.01 2.00 1.01; Al -1.01 -2.01 1.01; Al 0.89 0.00 -2.86; Al 2.86 0.00 -0.89; Al -2.96 0.00 0.98; Al -0.98 0.00 2.96"}, "path": {"about": "Energies here are r²SCAN's with the quicker settings, over form A, which is the lowest with the final ones. These hops can be repeated without end, and each round advances the guest by 1.41 Å along [1 -1 0] on average.", "forms": {"A": {"energy, eV": 0.0, "form": "The guest is on a site of Al, 0.03 Å from its centre. Empty site: Al (4.9 Å from the guest)."}, "B": {"energy, eV": 0.03, "form": "The guest is on a site of Al, 0.12 Å from its centre. Empty site: Al (2.9 Å from the guest)."}}, "hops": [{"from": "B", "to": "B", "in which": "an atom of Al moves 2.66 Å", "top, eV": 0.58}, {"from": "B", "to": "B", "in which": "the guest moves 3.06 Å", "top, eV": 0.61}]}, "run_times": ["r²SCAN relaxation of the perfect supercell, in our DFT code (108 atoms): 19 s on 16 vCPUs (AMD EPYC).", "r²SCAN single points at the full cutoff, on the fine mesh with a search for lower electronic states, and on the coarse mesh, in our DFT code, 7 runs (107 to 108 atoms): 16 to 24 s each on one H100.", "single points in PBEsol, RPBE, optB86b-vdW, in our DFT code, 4 runs (107 to 108 atoms): 7 to 20 s each on one H100.", "relaxations of a reference crystal or molecule in each functional, in our DFT code, 4 runs (1 to 2 atoms): 5 to 22 s each on 8 vCPUs (AMD EPYC, Intel Xeon).", "a search for forms and paths with the learned potential PET-MAD-S 1.6, which only proposes structures (107 atoms): 357 s on 8 vCPUs (Intel Xeon).", "a stretch of the search for the lowest path, which is many r²SCAN relaxations and elastic bands, in our DFT code (107 atoms): 42 s on one H100.", "a search for single sites' forms with the learned potential PET-MAD-S 1.6, which only proposes structures, 2 runs (107 to 108 atoms): 99 to 176 s each on 4 vCPUs (AMD EPYC).", "r²SCAN relaxations of one site, in our DFT code, 2 runs (107 to 108 atoms): 16 to 22 s each on 8 vCPUs (AMD EPYC, AMD EPYC 9755)."]}